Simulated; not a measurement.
{"formula": "Fe4CoPt3", "space_group": "I4/mmm", "property": "Bader charges", "method": {"name": "r²SCAN, with Bader's analysis of the density", "program": "our DFT code", "known_error": "In our tests on over 100 crystals, our DFT code's and VASP's mean charges of an element differed by 0.01 e in the median, and by about 0.3 e at most, in perchlorates, where our DFT code's match a calculation with all the electrons."}, "notes": ["Sites are numbered by element in the order of the structure's list, and are given only where an element's atoms differ by 0.05 e or more.", "A Bader charge is not an oxidation state: in a salt it's usually smaller, and in an alloy it also counts how the atoms share the space.", "Our own script averages the atoms' charges, and gives any maximum of the density on a bond between two like atoms of a non-metal or metalloid to those atoms.", "Electrons between the atoms, as in an electride, count as an atom's unless the density has a maximum there.", "The values leave out spin–orbit coupling.", "The remaining notes are on the crystal's structure and ground state.", "r²SCAN puts the magnetic metals Cr, Fe and Co too low in energy beside many of their compounds, so one that has been made can seem unstable, most of all where that element is among its competing phases.", "r²SCAN can give a metal moments that are too large, or that the real one lacks, and can choose the wrong order."], "values": {"mean_charges_e": {"Fe": 0.68, "Co": 0.06, "Pt": -0.92}, "charges_of_unlike_sites_e": {"Pt1": -1.22, "Pt2": -0.78}, "mean_basin_volumes_Å3": {"Fe": 10.3, "Co": 11.7, "Pt": 18.1}}, "structure": {"cell": {"a": 3.876, "c": 14.251}, "sites": [["Fe", "8g", 0, 0.5, 0.1202], ["Co", "2a", 0, 0, 0], ["Pt", "2b", 0, 0, 0.5], ["Pt", "4e", 0, 0, 0.2497]], "relaxed_in": "r²SCAN", "starting_structure": "a calculated one from the Alexandria database"}, "ground_state": {"method": "r²SCAN", "program": "our DFT code", "energy_above_hull_meV_per_atom": 56, "magnetic_order": "ferromagnetic"}, "run_times": {"this_property": ["Our DFT code, r²SCAN single point with Bader charges (8 atoms, 800 k-points, spin-polarised): 92 s on 4 vCPUs (AMD EPYC)."]}}